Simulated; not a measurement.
{"formula": "Sn2P5O15", "space_group": "Pc", "property": "relaxed structure and formation energy", "method": {"name": "r²SCAN", "program": "dft", "known_error": "On oxides and halides in our tests, it missed measured formation enthalpies by 0.07 eV per atom and volumes by 1% on average. Its competing phases and elements may have used any of our builds. Put on one zero, their energies agreed within 0.13 meV per atom in nine of ten, but about one magnetic run in fifty ended in another state."}, "notes": ["The values with spin–orbit coupling rest on a further run, with no atom moved and the spins started along c. All the others leave it out.", "The hull is built from a list of measured and predicted phases of these elements, in the same method. Most of those were relaxed by a learned potential and then loosely by DFT, which in a few left the potential's cell as it was.", "A label such as Sn1 counts that element's sites, in the structure's order.", "The formation energy is relative to grey Sn, black P (measured enthalpies usually start from red P or else from white P, which lies higher) and O₂ molecules.", "Our list of phases has no other structure of this formula, so none was compared.", "The relaxed crystal is itself among the listed phases, one from the Materials Project.", "r²SCAN can choose the wrong magnetic order, or give one to a crystal that really has none."], "caution": "Some of these results are doubtful; see the notes after them.", "structure": {"cell": {"a": 5.369, "b": 9.286, "c": 13.532, "beta": 113.55}, "sites": [["Sn", "2a", 0, 0.2095, 0], ["Sn", "2a", 0.067, 0.2133, 0.3436], ["P", "2a", 0.0349, 0.4883, 0.174], ["P", "2a", 0.3449, 0.2993, 0.8379], ["P", "2a", 0.5424, 0.032, 0.7795], ["P", "2a", 0.6292, 0.0226, 0.5793], ["P", "2a", 0.7337, 0.3066, 0.5019], ["O", "2a", 0.1215, 0.4041, 0.0988], ["O", "2a", 0.1187, 0.3034, 0.8758], ["O", "2a", 0.2907, 0.4131, 0.7437], ["O", "2a", 0.3218, 0.1521, 0.7737], ["O", "2a", 0.3408, 0.0117, 0.5013], ["O", "2a", 0.4135, 0.1106, 0.2507], ["O", "2a", 0.4395, 0.3291, 0.4343], ["O", "2a", 0.6501, 0.0878, 0.6919], ["O", "2a", 0.6289, 0.3228, 0.9198], ["O", "2a", 0.7898, 0.1467, 0.5486], ["O", "2a", 0.7773, 0.048, 0.8871], ["O", "2a", 0.8025, 0.1109, 0.0991], ["O", "2a", 0.8039, 0.3989, 0.6094], ["O", "2a", 0.9371, 0.3354, 0.4555], ["O", "2a", 0.9355, 0.4106, 0.2471]], "relaxed_in": "r²SCAN", "before_relaxation": {"source": "a calculated one from the Materials Project", "space_group": "Pc", "cell": {"a": 5.479, "b": 9.351, "c": 13.749, "beta": 113.02}, "sites": [["Sn", "2a", 0, 0.2106, 0], ["Sn", "2a", 0.0805, 0.2126, 0.3485], ["P", "2a", 0.0415, 0.4884, 0.1762], ["P", "2a", 0.3553, 0.3028, 0.8414], ["P", "2a", 0.5425, 0.0321, 0.782], ["P", "2a", 0.6239, 0.0204, 0.5809], ["P", "2a", 0.7354, 0.3065, 0.5058], ["O", "2a", 0.1305, 0.4054, 0.1015], ["O", "2a", 0.1392, 0.3093, 0.8833], ["O", "2a", 0.2937, 0.4127, 0.7451], ["O", "2a", 0.3293, 0.1523, 0.7808], ["O", "2a", 0.3415, 0.0058, 0.5028], ["O", "2a", 0.4122, 0.1103, 0.2561], ["O", "2a", 0.4461, 0.3327, 0.442], ["O", "2a", 0.6339, 0.0879, 0.6905], ["O", "2a", 0.6376, 0.3285, 0.918], ["O", "2a", 0.7823, 0.145, 0.5507], ["O", "2a", 0.7852, 0.0461, 0.8847], ["O", "2a", 0.7994, 0.1116, 0.1026], ["O", "2a", 0.814, 0.398, 0.6134], ["O", "2a", 0.9346, 0.3315, 0.458], ["O", "2a", 0.9426, 0.4097, 0.2483]]}}, "values": {"formation_energy_eV_per_atom": -2.102, "energy_above_hull_meV_per_atom": 67, "cohesive_energy_eV_per_atom": 5.1, "band_gap_eV": 1.11, "gap_is_direct": true, "least_direct_gap_eV": 1.11, "density_g_per_cm3": 3.4, "volume_Å3_per_atom": 14.05, "magnetic_order": "antiferromagnetic", "kind_of_order_is_decided_in_this_method": true, "net_moment_μB_per_formula_unit": 0.0, "formation_energy_with_spin_orbit_eV_per_atom": -2.099, "band_gap_with_spin_orbit_eV": 1.11, "dimensions_of_bonding": 3, "is_polar": true, "nearest_neighbours_Å": {"P–O": 1.47, "Sn–O": 2.13}, "neighbours": {"Sn1": "6 O (5 at 2.13 to 2.21 and 1 at 2.75 Å)", "Sn2": "5 O (3 at 2.17 to 2.22 and 2 at 2.78 to 2.80 Å) [SnO₃ trigonal pyramid; 1 more O at 3.06 Å]", "P1, P2, P3, P4 and P5": "4 O at 1.47 to 1.61 Å", "O1, O2, O7, O9, O11, O12, O14 and O15": "1 P at 1.48 to 1.51 Å and 1 Sn at 2.13 to 2.22 Å (P–O–Sn 130 to 142°)", "O3, O4, O8, O10 and O13": "2 P at 1.59 to 1.61 Å (132 to 138° apart)", "O5": "1 P at 1.49 Å and 2 Sn at 2.75 and 2.78 Å", "O6": "1 P at 1.47 Å and 1 Sn at 2.80 Å (P–O–Sn 121°)"}, "lowest_mixture_of_other_formulas": [{"formula": "SnP2O7", "space_group": "P-1", "share_of_atoms": 0.909, "formation_energy_eV_per_atom": -2.238, "structure_is_from": "the Materials Project"}, {"formula": "P2O5", "space_group": "Pnma", "share_of_atoms": 0.064, "formation_energy_eV_per_atom": -2.118, "structure_is_from": "the Materials Project"}, {"formula": "P", "share_of_atoms": 0.027}], "energy_above_that_mixture_meV_per_atom": 67}, "notes_on_the_results": {"notes": ["DFT reaches this structure both by itself and after a learned potential has taken the relaxation's first steps. No distortion of lower symmetry was looked for, except any that an order of spins or orbitals brings, so the crystal may be unstable against one.", "Through its 6 O, Sn1 shares corners with 1 Sn (Sn–O–Sn 111°) and 6 P. Through its 5 O, Sn2 shares corners with 1 Sn (Sn–O–Sn 111°) and 5 P. Through their 4 O, P1 to P3 and P5 each share corners with 2 Sn and 2 P (P–O–P 132 to 138°). Through its 4 O, P4 shares corners with 3 Sn and 2 P (P–O–P 132 to 138°).", "The band gap is direct, at the zone-boundary point k = (0, 0, 0.5). Here k is in the reciprocal axes of the conventional cell.", "Where a spin is spread over several atoms, as here, the gap in r²SCAN was typically about half of HSE06's in our tests.", "By the formula's charges, its Sn has a partly filled s shell, so in the real crystal those ions may split into two valences, and have no moments. In our tests the lowest forms of BaBiO₃, SrBiO₃ and BiO₂ had two Bi sites and no moments."]}, "run_times": {"relaxation_and_ground_state": ["The learned potential PET-MAD, first guess at the structure, which DFT may not use (44 atoms): 16 s on 4 vCPUs (Intel Xeon).", "r²SCAN single point, 18 runs: from 11 s (44 atoms, 24 k-points, light settings) to 70 s (44 atoms, 60 k-points, spin-polarised) on 16 vCPUs (AMD EPYC), summing to 8.5 min.", "r²SCAN relaxation, 2 runs (44 atoms, spin-polarised): 50 s (16 k-points, 9 steps) and 1.9 min (36 k-points, 12 steps) on 16 vCPUs (AMD EPYC).", "r²SCAN single point with band energies, 4 runs (44 atoms, spin-polarised): from 32 s (12 k-points, bands at 14 k-points) to 2.5 min (60 k-points, bands at 80 k-points) on 16 vCPUs (AMD EPYC), summing to 6.4 min.", "r²SCAN+SOC single point with band energies (44 atoms, 12 k-points, bands at 14 k-points): 65 s on 16 vCPUs (AMD EPYC).", "Together these used 5.0 vCPU-hours."]}}